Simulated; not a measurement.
{"formula": "Ca3AlN3", "space_group": "P2_1/c", "property": "dielectric response", "method": {"name": "r²SCAN perturbation theory, at 0 K", "program": "dft", "known_error": "In our tests against measurements, in r²SCAN, electronic permittivities of main-group and closed-shell compounds were typically 4% too high (65 crystals), and static ones under 20 were 4% off (85, mostly measured at room temperature)."}, "notes": ["The indices and the reflectance, at normal incidence, hold well below the gap and above the vibrations, and the polarisability is by Clausius and Mossotti's relation. A single permittivity is a mean over directions, and the single index and the reflectance follow from the mean electronic permittivity. The principal indices are listed lowest first, and the birefringence is their spread.", "Tensors have x along a and y in the plane of a and b, and a Born tensor is that of the atom at its site's listed position, with a row for each direction of the field. An element's sites are numbered in the structure's order.", "The listed frequencies are harmonic, at Γ and transverse, with each degenerate set given once. Stability away from Γ wasn't calculated.", "The remaining notes are on the crystal's structure and ground state.", "The gap in r²SCAN is typically 20 to 30% too narrow, by our tests."], "caution": "Some of these results are doubtful; see the notes after them.", "values": {"static_permittivity": 17.6, "electronic_permittivity": 5.27, "ionic_permittivity": 12.3, "refractive_index": 2.3, "principal_refractive_indices": [2.274, 2.302, 2.314], "birefringence": 0.04, "reflectance_below_the_gap": 0.155, "electronic_polarisability_Å3_per_formula_unit": 14.3, "static_permittivity_tensor": [[14.6, 0, 0.1], [0, 16.6, 0], [0.1, 0, 21.7]], "electronic_permittivity_tensor": [[5.17, 0, -0.01], [0, 5.35, 0], [-0.01, 0, 5.3]], "born_charges_e": [{"site": "Ca1", "mean": 2.26, "tensor": [[2.14, 0.06, -0.01], [0.02, 2.34, -0.04], [-0.01, -0.11, 2.31]]}, {"site": "Ca2", "mean": 2.16, "tensor": [[2.11, 0.06, -0.17], [-0.05, 2.08, -0.07], [-0.1, -0.11, 2.3]]}, {"site": "Ca3", "mean": 2.22, "tensor": [[2.15, -0.09, -0.07], [-0.05, 2.29, 0], [-0.11, 0, 2.23]]}, {"site": "Al", "mean": 2.14, "tensor": [[2.31, 0.3, 0.36], [0.27, 2.16, -0.19], [0.3, -0.22, 1.95]]}, {"site": "N1", "mean": -2.93, "tensor": [[-3.09, 0.15, 0], [0.04, -2.59, 0.22], [0.23, 0.12, -3.12]]}, {"site": "N2", "mean": -2.9, "tensor": [[-2.65, 0.22, 0.18], [0.25, -3.34, -0.08], [0.03, -0.04, -2.72]]}, {"site": "N3", "mean": -2.95, "tensor": [[-2.97, -0.15, -0.28], [-0.28, -2.93, -0.08], [-0.34, -0.07, -2.95]]}], "infrared_active_frequencies_cm-1": [93, 103, 127, 148, 158, 173, 191, 199, 207, 210, 217, 220, 224, 244, 250, 271, 272, 284, 288, 296, 298, 324, 328, 367, 370, 398, 410, 419, 438, 493, 500, 560, 572, 603, 614, 631, 658, 677, 690], "permittivity_that_each_adds": [0.29, 1.31, 0.1, 0.34, 0.09, 0.43, 2.09, 0.22, 0.02, 0.94, 0.12, 0.24, 0.17, 0.19, 0.02, 0.05, 0.01, 0.08, 0.66, 1.38, 1.11, 0.24, 0.16, 0.0, 0.23, 0.26, 0.0, 0.02, 0.03, 0.1, 0.1, 0.0, 0.36, 0.21, 0.37, 0.25, 0.03, 0.08, 0.03], "other_optical_frequencies_cm-1": [85, 105, 123, 126, 131, 148, 161, 161, 197, 206, 213, 238, 239, 248, 249, 259, 262, 266, 270, 293, 297, 311, 322, 338, 350, 354, 359, 392, 415, 421, 442, 448, 483, 514, 546, 549, 628, 646, 656, 662, 694, 705], "highest_polar_longitudinal_frequency_cm-1": 742}, "structure": {"cell": {"a": 6.854, "b": 6.099, "c": 9.761, "beta": 93.83}, "sites": [["Ca", "4e", 0.076, 0.1419, 0.1495], ["Ca", "4e", 0.3529, 0.7175, 0.8047], ["Ca", "4e", 0.3729, 0.2069, 0.9238], ["Al", "4e", 0.1601, 0.5904, 0.0601], ["N", "4e", 0.1033, 0.0389, 0.3823], ["N", "4e", 0.2585, 0.6242, 0.5288], ["N", "4e", 0.3397, 0.0685, 0.6762]], "relaxed_in": "r²SCAN", "starting_structure": "a calculated one from the Materials Project"}, "ground_state": {"method": "r²SCAN", "program": "dft", "energy_above_hull_meV_per_atom": 0, "magnetic_order": "none"}, "notes_on_the_results": {"notes": ["The k-mesh may be coarse for the vibrations. It wasn't refined further, since a small error in their forces would change the static permittivity by under 4%.", "Of the 12.3 that the ions add to the mean permittivity, 2.09 comes from the vibration at 191 cm⁻¹ (kinetic energy 62% Ca and 32% N), 1.38 from that at 296 cm⁻¹ (55% N and 41% Ca) and 1.31 from that at 103 cm⁻¹ (83% Ca and 12% N). The lowest vibration that adds 0.1 or more is at 93 cm⁻¹ (92% Ca), and adds 0.29. The polar vibrations' mean frequency, weighted by what each adds and taken over inverse squares, is 189 cm⁻¹.", "The lowest optical vibration's kinetic energy is 73% Ca and 25% N, and the highest one's 92% N.", "The structure's symmetry forbids piezoelectricity."]}, "run_times": {"this_property": ["r²SCAN DFPT Γ-point phonons, permittivity and Born charges with their ground state (28 atoms, 24 k-points, further k-points of its own for the field's response): 81 s on 16 vCPUs (AMD EPYC)."]}}